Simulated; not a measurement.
{"formula": "BaAuIn2Al", "space_group": "I4mm", "property": "electric field gradients and quadrupole couplings", "method": {"name": "r²SCAN", "program": "dft", "known_error": "These runs use's own PAW data, which differ from the ground state's."}, "notes": ["The gradients are for atoms at rest. Vzz is the tensor's principal value of largest size. A coupling is the size of eQVzz/h, for the isotope's tabulated quadrupole moment Q (Stone, IAEA, INDC(NDS)-0833, 2021).", "Spin–orbit coupling is left out, which can move the gradients at and beside Au and In. In our tests it moved some heavy elements' by next to nothing, and Bi's in Bi₂Se₃ by over half."], "caution": "Some of these results are doubtful; see the notes after them.", "structure": {"cell": {"a": 4.713, "c": 11.73}, "sites": [["Ba", "2a", 0, 0, 0], ["Au", "2a", 0, 0, 0.392], ["In", "4b", 0, 0.5, 0.2512], ["Al", "2a", 0, 0, 0.6078]], "relaxed_in": "r²SCAN", "starting_structure": "a calculated one from the Open Quantum Materials Database"}, "values": {"sites": {"Ba": {"Vzz_1e21_V_per_m2": 7.04, "asymmetry": 0.0, "isotope": "137Ba", "quadrupole_coupling_size_MHz": 40.2, "highest_NQR_line_MHz": 20.1}, "Au": {"Vzz_1e21_V_per_m2": -9.94, "asymmetry": 0.0, "Vzz_axis": "along c (towards a neighbouring Al)", "isotope": "197Au", "quadrupole_coupling_size_MHz": 131, "highest_NQR_line_MHz": 65.7}, "In": {"Vzz_1e21_V_per_m2": -8.7, "asymmetry": 0.22, "isotope": "115In", "quadrupole_coupling_size_MHz": 162, "highest_NQR_line_MHz": 27.0}, "Al": {"Vzz_1e21_V_per_m2": -1.11, "asymmetry": 0.0, "isotope": "27Al", "quadrupole_coupling_size_MHz": 3.94, "highest_NQR_line_MHz": 1.18}}}, "ground_state": {"method": "r²SCAN", "program": "dft", "energy_above_hull_meV_per_atom": 45, "magnetic_order": "none"}, "notes_on_the_results": {"notes": ["By Löwdin's projections in the DFT code, Au's d orbitals hold 9.62 electrons, and dxy + dx²−y² − (dxz + dyz)/2 − dz² is +0.02, with z along the axis of Vzz. These counts move charge from anions to cations, so they compare only between sites with like neighbours, and to about 0.03 electron. A positive imbalance makes Vzz more positive, but uneven p orbitals, which aren't counted, often outweigh it.", "The gradient at Au is less sure than the known error says. Those of linear gold(I) were 11 to 38% too small, and those of square-planar gold(III) up to 1.9 mm/s off, most of all where the measured one is near zero.", "At Ba, In and Al, a coarser mesh of k-points may change the gradient by up to a quarter, or by 0.04 × 10²¹ V/m² where it is small."]}, "run_times": {"this_property": ["r²SCAN single point with electric field gradients (5 atoms, 3,087 k-points): 73 s on 4 vCPUs (Intel Xeon).", "r²SCAN single point with electric field gradients on a coarser k-mesh as a check (5 atoms, 1,600 k-points): 18 s on 4 vCPUs (Intel Xeon).", "r²SCAN single point (5 atoms, 864 k-points): 27 s on 4 vCPUs (AMD EPYC).", "Together these used 7.9 vCPU-minutes."]}}